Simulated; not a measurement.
{"formula": "Ba3Pd2In", "space_group": "P2_1/c", "property": "orbital make-up of the electronic states", "method": {"name": "r²SCAN, with Löwdin's projections of the states", "program": "our DFT code", "known_error": "In our tests on 61 crystals, our DFT code and VASP agreed within 0.05 eV on a centre and 1 point on a share nine times in ten, but another choice of orbitals often changes a share by 10 to 60% of itself, and typically moves a centre by 0.1 eV, or by 0.3 for an early metal's d and 0.7 for a metal's p."}, "notes": ["Our DFT code projects the states on free atoms' orbitals, made orthogonal by Löwdin's method, and our own script averages over energy, so counts and shares are approximate.", "A shell's centre is the mean energy of the middle 80% of its filled states, over all its element's atoms, and its marks are the means around their 10% and 90% points. Its count includes its share of the bonds, so a formally empty shell has one too.", "Energies are from the Fermi level, and states are counted down to −12 eV, or −17 for Ba 5p, In 5s and In 5p. A shell may have gaps between its marks, so its centre is a mean and needn't be a level. Weight in a distant band can pull a mark far out, and the centre too.", "Densities of states are of both spins, and are converged to about 5%, except beside narrow peaks and in dips. Those at the Fermi level are averaged over about 0.1 eV, so beside a steep edge they take in its tail.", "The rest of the states lies in shells that aren't named, such as most elements' outer s, or in no orbital, as between the atoms. Most metals' empty p shells aren't projected on, so their neighbours' counts and shares take in part of that weight.", "The empty d shell of Ba is projected on for the shares, and not for the counts.", "The d shell of Ba is wide enough to take in part of the neighbours' states, so its weight at the Fermi level can be too high.", "These states are calculated without spin–orbit coupling, which would split Ba 5p and In 5p."], "caution": "The crystal's structure or ground state is in some doubt; see the notes after the results.", "structure": {"cell": {"a": 10.1, "b": 8.725, "c": 13.127, "beta": 132.65}, "sites": [["Ba", "4e", 0.2044, 0.1676, 0.15], ["Ba", "4e", 0.2488, 0.5125, 0.9716], ["Ba", "4e", 0.2549, 0.525, 0.3988], ["Pd", "4e", -0.0338, 0.2089, 0.8172], ["Pd", "4e", 0.467, 0.471, 0.2831], ["In", "4e", 0.3449, 0.7327, 0.7368]], "relaxed_in": "r²SCAN", "starting_structure": "a calculated one from the Alexandria database"}, "values": {"filled_shells": {"Ba 5p": {"electrons_per_atom": 6.0, "centre_eV": -14.27, "lower_mark_eV": -14.6, "upper_mark_eV": -13.9}, "Pd 4d": {"electrons_per_atom": 9.6, "centre_eV": -2.89, "lower_mark_eV": -3.3, "upper_mark_eV": -2.5}, "In 5s": {"electrons_per_atom": 1.5, "centre_eV": -5.4, "lower_mark_eV": -6.1, "upper_mark_eV": -1.6}, "In 5p": {"electrons_per_atom": 2.8, "centre_eV": -1.58, "lower_mark_eV": -4.1, "upper_mark_eV": -0.2}}, "states_at_the_fermi_level_per_eV_per_atom": 0.73, "mean_states_per_eV_per_atom_in_ranges_from_the_fermi_level": {"−1.5 to 0 eV": 0.48, "−0.3 to 0 eV": 0.59, "0 to 0.3 eV": 0.58, "0 to 1.5 eV": 0.82}, "shares_at_the_fermi_level_percent": {"Ba 5d": 47, "In 5p": 30, "Pd 4d": 7, "In 5s": 1, "the rest": 16}, "states_at_the_fermi_level_per_eV_per_atom_of_its_element": {"Ba 5d": 0.68, "Pd 4d": 0.16, "In 5s": 0.023, "In 5p": 1.29}}, "ground_state": {"method": "r²SCAN", "program": "our DFT code", "energy_above_hull_meV_per_atom": 42, "magnetic_order": "none"}, "notes_on_the_results": {"notes": ["Within 1.5 eV of the Fermi level the density of states, per eV and atom and averaged over about 0.1 eV, is highest (1.12) at +1.40 eV. Within 1.5 eV of the Fermi level it is lowest (0.24) at the lower end of that range.", "The remaining notes are on the crystal's structure and ground state.", "The crystal's relaxation moved far from the starting structure."]}, "run_times": {"this_property": ["Our DFT code, r²SCAN single point with density of states, 2 runs (24 atoms, 4×4×4 k-mesh, 392-point k-mesh for the density of states): 4.8 to 5.2 min each on 16 vCPUs (Intel Xeon).", "Of these, the runs added for the analysis of the shells (methods run: r²SCAN) used 83 vCPU-minutes.", "Of these, the runs added for the analysis of the Fermi level (methods run: r²SCAN) used 77 vCPU-minutes.", "A calculation may also rest on runs that weren't added for it."]}}